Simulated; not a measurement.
{"material": "amorphous Hf₃₀Nb₂₇Ti₂₃La₂₀ oxide", "nominal_atomic_percent": {"Hf": 9.88, "La": 6.59, "Nb": 8.9, "O": 67.05, "Ti": 7.58}, "how_its_cells_were_made": "The learned potential PET-MAD-S 1.6 cooled 6 melts of about 102 atoms (starting temperature 4100 to 4500 K) at 91 to 99 K/ps, with its pressure corrected to DFT's, to 45% of their starting temperature, and then to 300 K in a few ps. VASP, in r²SCAN+rVV10 without spin, then relaxed each glass's atoms and volume at 0 K. Springs kept the hot anions from pairing. So fast a quench leaves more disorder than a real glass has, and the composition may really crystallise or unmix.", "cells": 6, "density": {"method": "The volume that VASP's r²SCAN+rVV10 gave after the learned potential's quench.", "known_error": "It was 4% from the measured density (root mean square) in 45 oxide glasses and dense films.", "g_per_cm3": 6.16}, "thermal_conductivity": {"method": "Calculated by the harmonic theory of Allen and Feldman, in r²SCAN+rVV10 without spin, by our plane-wave PAW DFT code. That relaxed each cell's atoms again at its volume, to 0.003 eV/Å, and found its force constants by perturbation theory, at 500 eV and Γ. They were interpolated to 4×4×4 wavevectors, with the long-ranged forces of the Born charges. A mode's diffusivity sums its couplings to the others by the heat flux, and we gave that sum's delta function a Gaussian's standard deviation of 1.1 meV, which is four spacings of the lower half of the modes. The modes have Bose–Einstein statistics, and the structure is frozen at every temperature. Anharmonicity, the long free paths of sound waves, any electrons' heat and a film's interfaces are left out.", "known_error": "It usually reads low, and it failed its check on films. For about 55 bulk oxide glasses at room temperature, it gave a median 0.8 of the measured value, and 0.65 to 1.1 for eight in ten. About a quarter of those were measured as diffusivities, which we multiplied by our own heat capacities. For 19 oxide and nitride films the median was 0.8 too, but that range was 0.5 to 1.6, and it predicted the changes between one laboratory's films no better than assuming none. In–Zn and In–Ga–Zn oxides read 0.45 to 0.75, and no oxide of Hf or Zr could be checked. Other temperatures are nearly unchecked, and the cold values can be much lower still, as Si₃N₄'s was at 100 K.", "numerical_tests": "In tests on three to fourteen oxide cells each, other k-points, a higher cutoff or HSE06 moved the value at 300 K by under 2%. Twice the atoms moved Al₂O₃'s by 2%, and SiO₂'s by −1 ± 8%. VASP's force constants, with our own sum, agreed within 3% in two cells.", "cautions": ["Some of these results are doubtful; see the notes after them."], "at_300_k_w_per_m_k": 0.78, "its_standard_error_over_the_cells": 0.02, "by_cell_at_300_k_w_per_m_k": {"1": 0.778, "2": 0.696, "3": 0.851, "4": 0.766, "5": 0.771, "6": 0.817}, "thermal_diffusivity_at_300_k_mm2_per_s": 0.332, "by_temperature_w_per_m_k": {"100 K": 0.385, "150 K": 0.531, "200 K": 0.641, "250 K": 0.721, "300 K": 0.78, "400 K": 0.854, "500 K": 0.897, "600 K": 0.922}, "notes_on_the_results": {"cautions": ["In cells 3, 5 and 6, some interpolated modes away from Γ are imaginary, and are left out.", "In cell 6, halving or doubling the Gaussian changes the value at 100 K by 14%."]}}, "minimum_thermal_conductivity": {"method": "Cahill and Pohl's formula, for comparison, with the speeds of sound from Voigt's averages of VASP's r²SCAN+rVV10 elastic constants. For those a learned potential proposed how the ions follow a strain.", "known_error": "For about 75 oxides and nitrides, the value at 300 K was a median 1.0 times the measured one, and 0.7 to 1.6 for eight in ten. Such cells' Young's moduli average about a fifth under the measured ones, so the speeds are probably a tenth low.", "longitudinal_and_transverse_speeds_km_per_s": [4.72, 2.33], "at_300_k_w_per_m_k": 0.84, "at_high_temperature_w_per_m_k": 0.93}, "thermodynamics": {"method": "Our harmonic sums over the same r²SCAN+rVV10 modes of our DFT code, at constant volume.", "known_error": "They weren't checked against measurements. They leave out anharmonicity, expansion, the glass transition and the configurational entropy.", "heat_capacity_j_per_g_k": {"100 K": 0.16, "150 K": 0.24, "200 K": 0.301, "250 K": 0.347, "300 K": 0.381, "400 K": 0.425, "500 K": 0.449, "600 K": 0.465}, "vibrational_entropy_at_300_k_j_per_k_and_mole_of_atoms": 20.2, "zero_point_energy_mev_per_atom": 68.2}, "vibrations": {"method": "Our sums over the same harmonic r²SCAN+rVV10 modes and Allen–Feldman diffusivities of our DFT code, with the cells pooled. A participation ratio is 1 where all atoms share a mode's energy equally.", "known_error": "They weren't checked against measurements. In four cells of various glasses, VASP's wavenumbers agreed within about 5 cm⁻¹ (root mean square). So small a cell describes the lowest band poorly, and overstates a localised mode's participation ratio.", "columns": ["per cent of the modes", "their mean diffusivity in mm²/s", "per cent of the conductivity at 300 K", "their mean participation ratio at Γ", "per cent of the infrared intensity at Γ, by the Born charges of every cell"], "by_wavenumber_per_cm": {"0 to 50": [2.2, 0.84, 7.3, 0.19, 0.2], "50 to 100": [7.7, 0.476, 14.5, 0.23, 0.9], "100 to 150": [9.5, 0.375, 13.7, 0.29, 1.9], "150 to 200": [8.7, 0.316, 10.3, 0.38, 4.3], "200 to 250": [8.4, 0.283, 8.6, 0.41, 6.0], "250 to 300": [8.4, 0.279, 8.1, 0.41, 7.9], "300 to 350": [7.6, 0.287, 7.2, 0.38, 10.2], "350 to 400": [7.1, 0.293, 6.4, 0.38, 10.2], "400 to 450": [6.9, 0.285, 5.6, 0.34, 10.0], "450 to 500": [6.3, 0.258, 4.3, 0.29, 8.2], "500 to 550": [5.2, 0.271, 3.4, 0.28, 9.3], "550 to 600": [4.8, 0.289, 3.1, 0.26, 9.0], "600 to 650": [4.4, 0.296, 2.6, 0.27, 7.5], "650 to 700": [3.0, 0.32, 1.7, 0.26, 5.2], "700 to 750": [2.9, 0.298, 1.4, 0.25, 3.0], "750 to 800": [2.6, 0.307, 1.1, 0.21, 2.5], "800 to 850": [2.2, 0.209, 0.6, 0.16, 1.9], "850 to 900": [1.7, 0.138, 0.3, 0.07, 1.3], "900 to 950": [0.3, 0.068, 0.0, 0.03, 0.4], "950 to 1000": [0.1, 0.013, 0.0, 0.03, 0.1]}}, "dielectric_response": {"method": "Perturbation theory in r²SCAN+rVV10 by our DFT code, on a shifted 2×2×2 mesh, with the ions' part from the harmonic modes at Γ. One soft mode can dominate that part in a cell, so these are medians over every cell.", "known_error": "These weren't themselves checked against measurements. In 356 oxide cells both constants were a median 2% above those of a method in VASP, whose static constant erred by about 25% against measured oxides. That one was 1.6 to 1.8 times too high for five of nine films with much La or Zr, and only 0.4 to 0.6 of the four highest measured constants, those of Nb₂O₅, SrTa₂O₆, LaLuO₃ and a bismuth borate.", "electronic_dielectric_constant": 4.52, "static_dielectric_constant": 22.8, "mean_born_charges_e": {"Hf": 5.15, "La": 4.44, "Nb": 5.69, "O": -2.47, "Ti": 4.6}}, "run_times": ["r²SCAN+rVV10 relaxation, perturbation theory with a field and Allen–Feldman sums in our DFT code, 6 runs (100 to 104 atoms): 707 to 809 s each on 16 vCPUs (AMD EPYC)."]}